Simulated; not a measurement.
{"material": "amorphous Al₀.₅B₀.₅O₁.₀₉N₀.₂₇ on GaN", "family": "amorphous insulators on GaN and silicon carbide", "design": {"channel": "GaN", "host": "B", "guest": "Al", "share": 0.5, "nitrogen": 0.2}, "what": "band alignment of amorphous Al₀.₅B₀.₅O₁.₀₉N₀.₂₇ on GaN(0001)", "method": "The line-up is the mean of 10 stacks in r²SCAN, and the insulator's edges are the median of 6 vibrating cells in dielectric-dependent PBE0. All were quenched with the learned potential PET-MAD. The channel's edges are HSE06's, with spin–orbit coupling. The code is our DFT code, but for the channel's lattice and spin–orbit shift and the permittivity, which are VASP's. The interfaces are abrupt, with no interlayer. A stack has a gap if r²SCAN gives it over 0.3 eV at its one k-point. The others are averaged in, and the barriers are unsound if they are the majority. The optical permittivity is from r²SCAN in VASP.", "check_against_measurements": {"summary": "Barriers for holes were compared with 18 photoemission values from three groups, mostly of simple oxides on GaN. A change of insulator within one group's values was 0.63 eV off, against 1.03 eV for predicting no change, but among the metal oxides alone it was hardly better than predicting no change. Barriers for electrons failed the same check (1.6 eV off, no better than no change), and oxynitrides, the interface's own dipole and the other properties are unchecked.", "properties": {"barrier for holes": {"bar": "missed, with an error in a change of 0.63 eV, where 0.5 was allowed and predicting no change gives 1.03", "least_change_taken_as_resolved": "0.65 eV"}}, "failed": {"barrier for electrons": "an error in a change of 1.63 eV, against a bar of 0.50 and 1.60 for predicting no change"}}, "known_limit": "Against 12 measured cases on GaN and SiC, ten of this method's conduction edges were within about 0.8 eV, as often high as low. MgO's was about 3 eV too low, and that of an oxide of Al and Ti 1.5 eV too high. So a change in the barrier for electrons between insulators was no better than predicting none.", "caveats": ["By our own rule, a cell is partly crystallised if its cations' strongest Bragg peak is over half a perfect crystal's. Glassy ones have 0.15 to 0.4 of it, and some lie between.", "The hybrid's gaps of these glasses can miss those of real films by about 2 eV either way. Silica's is 9.9 eV against a measured 8.9 (Afanas'ev and Stesmans, 2000), and MgO's barriers on GaN are 2.3 eV for holes and 0.1 for electrons, against a measured 1.2 and 2.8 (Supardan and colleagues, 2019)."], "against_photoemission": "This very pair wasn't compared. In the check's Al₂O₃ on GaN, the insulator's conduction edge over the channel's valence edge is 0.13 eV above the median of 3 series of measurements (whose values span 0.8 eV), and the barrier for holes is within 0.1 eV of the median of 2 series of measurements (whose values span 0.8 eV). In the check's Al₀.₆₄Ti₀.₃₆O₁.₆₈ on GaN, the insulator's conduction edge over the channel's valence edge is 1.55 eV above one group's measured value, and the barrier for holes is 0.66 eV above one group's measured value. Nitrogen moves the valence edge, and this design may miss by another amount.", "percent_of_stacks_with_a_gap": 100.0, "channel_gap_ev": 3.154, "values": {"electron_barrier_ev": 3.22, "hole_barrier_ev": 0.581, "insulator_gap_ev": 6.955, "density_g_cm3": 2.304, "optical_permittivity": 2.555}, "standard_errors_of_sampling": {"electron_barrier_ev": 0.159, "hole_barrier_ev": 0.205, "insulator_gap_ev": 0.21, "density_g_cm3": 0.043, "optical_permittivity": 0.042}, "partly_crystallised_but_counted_with_the_rest": {"stacks": "0 of 10", "cells_of_the_glass": "0 of 6"}, "definitions": "The barrier for holes is the channel's valence edge less the insulator's, and that for electrons is the insulator's conduction edge less the channel's. By our own rule, the glass's valence edge passes over one filled level for every 20 anions, which in oxides usually puts it 0.2 to 0.7 eV under the highest, and with nitrogen can put it further. Its conduction edge passes over up to as many empty levels that are spread over fewer than ten atoms.", "run_times": ["r²SCAN and HSE06 on the channel's crystal in our DFT code (4 atoms): 11 s on 16 vCPUs (Intel Xeon).", "melt, quench and vibrations of the glass with PET-MAD, 6 runs (132 atoms): 3,272 to 4,086 s each on 4 vCPUs (AMD EPYC).", "r²SCAN relaxation of the glass in our DFT code, 6 runs (132 atoms): 160 to 416 s each on 16 vCPUs (AMD EPYC, Intel Xeon).", "levels of the glass in our DFT code, once with HSE06 and twice with dielectric-dependent PBE0, 6 runs (132 atoms): 178 to 920 s each on 16 vCPUs (AMD EPYC, Intel Xeon).", "melt and quench of the insulator on the channel with PET-MAD, 10 runs (318 atoms): 920 to 4,682 s each on 16 vCPUs (AMD EPYC, Intel Xeon).", "r²SCAN relaxation of the stack in our DFT code, 10 runs (408 atoms): 345 to 1,339 s each on 16 vCPUs (AMD EPYC, Intel Xeon)."]}